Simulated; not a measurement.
{"formula": "KSc2F7", "space_group": "Cmmm", "property": "point defect", "of": {"defect": "F vacancy", "site": ["F", "8q", 0.1893, 0.1444, 0.5]}, "method": {"name": "DD-RSH-CAM supercell at one k-point, with the atoms held where r²SCAN left them after a search in PBEsol, and corrected for its size", "program": "VASP 6.6.1, with our DFT code for the band gap and the permittivities, and pydefect 0.10.1 for the correction", "known_error": "Seven anion vacancies' levels were 0.2 eV from measured ones on average."}, "notes": ["Charges from +1 to −1 were calculated, in a supercell of 60 atoms whose images lie 10.2 Å apart. There, at one mean-value k-point, away from Γ, VASP relaxed nine defect structures with PBEsol, and then, with r²SCAN, the best at each charge that the defect held. A relaxation stops, often at its first step in the second functional, once it is predicted to gain under 4 meV more in the first or 8 meV in the second, and that gain is counted. One that runs out of steps may have up to 50 meV left. The size correction (after Kumagai and Oba) uses a static permittivity of 7.5 to 11.6 by axis. Of three sites it is on the one that is lowest at a charge of +1, by 0.45 and 1.31 eV in PBEsol. Its other charges were started only there, and on another site its levels may differ.", "Only the nearest neighbours are listed, so longer bonds may be left out.", "The remaining notes are on the crystal's structure and ground state.", "The gap of a halide in r²SCAN is typically 25 to 35% too narrow, by our tests."], "caution": "Some of these results are doubtful; see the notes after them.", "structure": {"cell": {"a": 6.525, "b": 10.59, "c": 4.043}, "sites": [["K", "2a", 0, 0, 0], ["Sc", "4j", 0, 0.3068, 0.5], ["F", "2c", 0.5, 0, 0.5], ["F", "4i", 0, 0.2968, 0], ["F", "8q", 0.1893, 0.1444, 0.5]], "relaxed_in": "r²SCAN", "starting_structure": "a calculated one from the Materials Project"}, "values": {"host_band_gap_eV": 12.92, "stable_charges": [1, 0, -1], "further_charges_may_be_stable": true, "transition_levels": [{"charges": "+1/0", "above_valence_band_eV": 10.57, "below_conduction_band_eV": 2.35}, {"charges": "0/-1", "above_valence_band_eV": 11.4, "below_conduction_band_eV": 1.53}]}, "ground_state": {"method": "r²SCAN", "program": "our DFT code", "energy_above_hull_meV_per_atom": 0, "magnetic_order": "none"}, "notes_on_the_results": {"notes": ["VASP then ran DD-RSH-CAM on three of the defect's structures and on the perfect cell, with the atoms held. Those are the states that were stable in r²SCAN or might become so, and the hybrid hasn't tested any other charge. The valence-band top is the perfect cell's highest level, moved by r²SCAN's step from its k-point to the true top, and the gap of 12.9 eV is DD-RSH-CAM's by our DFT code. DD-RSH-CAM's share of exact exchange falls from 100% at short range to 44% at long range, which is the inverse of the crystal's electronic permittivity, and is half way between at 0.3 Å.", "As the Fermi level rises through the gap, the defect's charge seems to go from +1 to 0, then −1. (+1/0) lies 10.57 eV above the valence-band top and 2.35 eV below the conduction-band bottom. (0/−1) lies 11.40 eV above the valence-band top and 1.53 eV below the conduction-band bottom.", "Counting from the valence-band top, the study from r²SCAN's energies, in HSE06's gap of 8.3 eV, has (+1/0) at 7.23 eV; (0/−1) at 8.14 eV. That puts (+1/0) 1.11 eV and (0/−1) 0.20 eV below HSE06's conduction-band bottom.", "At a charge of +1, one F atom nearby moves 1.1 Å, to lie between two empty sites, and then has 2 Sc at 2.01 Å. At a charge of 0, with one unpaired electron and 82% of the atoms' spin on two Sc, its 2 nearest Sc (at first 2.10 Å away) move by under 0.05 Å on average, and its 3 nearest F (at first 2.37 to 2.54 Å away) move about 0.05 Å inwards. At a charge of −1, its 2 nearest Sc (at first 2.10 Å away) move about 0.1 Å inwards, and its 3 nearest F (at first 2.37 to 2.54 Å away) move by under 0.05 Å on average.", "The study in r²SCAN has these doubts, which the hybrid hasn't tested. A separate search, for the crystal's doping limits, found this defect lower, with a formation energy at the valence-band top of 8.52 eV at a charge of −1, though perhaps on another site. So a stable charge or a level may be missing or wrong here.", "In the study in r²SCAN, the last electron at a charge of −1 is bound hardly more deeply, if at all, than one that traps itself in the perfect crystal, which gains 0.97 eV with its self-interaction avoided. So it may belong or pass to the host, and that charge may not be stable. In our tests on seven alkali halides, DD-RSH-CAM's gap was within 0.45 eV of the measured one in five, and 0.8 and 1.3 eV too wide in the two fluorides. So this gap may be too wide, and levels may lie nearer one edge or both than is given."]}, "run_times": {"this_property": ["Our DFT code, r²SCAN DFPT permittivity and Born charges with their ground state (10 atoms, 72 k-points, further k-points of its own for the field's response): 9 s on 16 vCPUs (AMD EPYC).", "Our DFT code, RPA@r²SCAN dielectric matrix at one q-point with its ground state (10 atoms, 4 k-points, 1,254 empty bands, 150 eV screening cutoff): 17 s on 16 vCPUs (Intel Xeon).", "Our DFT code, DD-RSH-CAM single point (10 atoms, 45 k-points): 19 s on 16 vCPUs (Intel Xeon).", "Our DFT code, DD-RSH-CAM's screened stand-in single point with band energies (10 atoms, 45 k-points, bands at 3 k-points): 32 s on 16 vCPUs (AMD EPYC).", "Our DFT code, r²SCAN single point (10 atoms, 72 k-points): 8 s on 4 vCPUs (Intel Xeon).", "Our DFT code, HSE06 single point with band energies (10 atoms, 45 k-points, bands at 3 k-points): 15 s on 16 vCPUs (Intel Xeon).", "Our DFT code, r²SCAN single point with band energies (10 atoms, 175 k-points, bands at 4 k-points): 14 s on 4 vCPUs (Intel Xeon).", "Our DFT code, r²SCAN DFPT Γ-point phonons, permittivity and Born charges with their ground state (10 atoms, 72 k-points, further k-points of its own for the field's response): 17 s on 16 vCPUs (AMD EPYC).", "pydefect, finite-size charge corrections, 10 runs: 1 to 2 s each on 4 vCPUs, summing to 18 s.", "Its runs, timed or not, include those on the perfect crystal, and the semilocal search for the defect's structures."]}}